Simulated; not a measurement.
{"formula": "Y2SnF8", "space_group": "C2/m", "property": "dielectric response", "method": {"name": "r²SCAN perturbation theory, at 0 K", "program": "dft", "known_error": "In our tests against measurements, in r²SCAN, electronic permittivities of main-group and closed-shell compounds were typically 4% too high (65 crystals)."}, "notes": ["The indices and the reflectance, at normal incidence, hold well below the gap and above the vibrations, and the polarisability is by Clausius and Mossotti's relation. A single permittivity is a mean over directions, and the single index and the reflectance follow from the mean electronic permittivity. The principal indices are listed lowest first, and the birefringence is their spread.", "Tensors have x along a and y in the plane of a and b, and a Born tensor is that of the atom at its site's listed position, with a row for each direction of the field. An element's sites are numbered in the structure's order.", "The listed frequencies are harmonic, at Γ and transverse, with each degenerate set given once, and a negative one is imaginary. Stability away from Γ wasn't calculated.", "The values leave out spin–orbit coupling.", "The remaining notes are on the crystal's structure and ground state.", "The gap of a halide in r²SCAN is typically 25 to 35% too narrow, by our tests."], "caution": "Some of these results are doubtful; see the notes after them.", "structure": {"cell": {"a": 14.723, "b": 3.677, "c": 5.62, "beta": 109.8}, "sites": [["Y", "4i", 0.3193, 0, 0.3124], ["Sn", "2a", 0, 0, 0], ["F", "4i", 0.1026, 0, 0.4666], ["F", "4i", 0.1841, 0, 0.9604], ["F", "4i", 0.2867, 0, 0.6729], ["F", "4i", 0.4538, 0, 0.2114]], "relaxed_in": "r²SCAN", "starting_structure": "a calculated one from the Alexandria database"}, "values": {"static_permittivity": null, "electronic_permittivity": 2.93, "ionic_permittivity": null, "refractive_index": 1.71, "principal_refractive_indices": [1.684, 1.711, 1.741], "birefringence": 0.058, "reflectance_below_the_gap": 0.069, "electronic_polarisability_Å3_per_formula_unit": 13.4, "static_permittivity_tensor": null, "electronic_permittivity_tensor": [[2.87, 0, -0.05], [0, 3.03, 0], [-0.05, 0, 2.89]], "born_charges_e": [{"site": "Y", "mean": 3.85, "tensor": [[3.85, 0, -0.18], [0, 3.92, 0], [-0.24, 0, 3.79]]}, {"site": "Sn", "mean": 3.41, "tensor": [[2.93, 0, -0.42], [0, 3.86, 0], [-0.38, 0, 3.45]]}, {"site": "F1", "mean": -1.39, "tensor": [[-0.87, 0, -0.43], [0, -1.42, 0], [-0.35, 0, -1.88]]}, {"site": "F2", "mean": -1.37, "tensor": [[-1.43, 0, -0.14], [0, -1.24, 0], [-0.13, 0, -1.44]]}, {"site": "F3", "mean": -1.28, "tensor": [[-1.36, 0, 0.32], [0, -1.26, 0], [0.25, 0, -1.21]]}, {"site": "F4", "mean": -1.52, "tensor": [[-1.65, 0, 0.64], [0, -1.93, 0], [0.66, 0, -0.98]]}], "infrared_active_frequencies_cm-1": [-15, 54, 83, 144, 162, 175, 203, 250, 261, 263, 280, 298, 324, 352, 460], "permittivity_that_each_adds": null, "other_optical_frequencies_cm-1": [120, 153, 164, 205, 235, 249, 263, 263, 303, 313, 335, 356, 357, 398, 429], "highest_polar_longitudinal_frequency_cm-1": 494}, "ground_state": {"method": "r²SCAN", "program": "dft", "energy_above_hull_meV_per_atom": 60, "magnetic_order": "none"}, "notes_on_the_results": {"notes": ["The static permittivity is too unsure to count as a result. A polar vibration, at 15i cm⁻¹, is too near zero to tell whether the crystal would distort, since for such a vibration a real frequency under 20 cm⁻¹ can't be told from an imaginary one. From the electrons and the real vibrations alone, the static permittivity would be 14.9 along b, and from 21.3 to 39.0 in the plane of a and c, with a mean of 25.1. That leaves out a polar vibration that came out imaginary or at zero, so a real crystal's value may be far higher for a field along that vibration's dipole.", "The lowest optical vibration's kinetic energy is 72% Sn, 17% F and 11% Y, and the highest one's 99% F.", "The structure's symmetry forbids piezoelectricity."]}, "run_times": {"this_property": ["r²SCAN DFPT Γ-point phonons, permittivity and Born charges with their ground state (11 atoms, 64 k-points, further k-points of its own for the field's response): 29 s on 16 vCPUs (Intel Xeon)."]}}